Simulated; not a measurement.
{"formula": "Rb3Nb2Br9", "space_group": "P6_3/mmc", "property": "orbital make-up of the electronic states", "method": {"name": "r²SCAN+rVV10, with Löwdin's projections of the states", "program": "our DFT code", "known_error": "In our tests on 61 crystals, our DFT code and VASP agreed within 0.05 eV on a centre and 1 point on a share nine times in ten, but another choice of orbitals often changes a share by 10 to 60% of itself, and typically moves a centre by 0.1 eV, or by 0.3 for an early metal's d and 0.7 for a metal's p."}, "notes": ["Our DFT code projects the states on free atoms' orbitals, made orthogonal by Löwdin's method, and our own script averages over energy, so counts and shares are approximate.", "A shell's centre is the mean energy of the middle 80% of its filled states, over all its element's atoms, and its marks are the means around their 10% and 90% points. Its count includes its share of the bonds, so a formally empty shell has one too.", "Energies are from the valence-band top, and states are counted down to −17 eV. A shell may have gaps between its marks, so its centre is a mean and needn't be a level. Weight in a distant band can pull a mark far out, and the centre too.", "The shares of the highest filled and the lowest empty state are means over any states that are degenerate with them. Those within 0.3 eV can differ, since a flatter band nearby can outweigh that state.", "The rest of the states lies in shells that aren't named, such as most elements' outer s, or in no orbital, as between the atoms. Most metals' empty p shells aren't projected on, so their neighbours' counts and shares take in part of that weight.", "These states are calculated without spin–orbit coupling, which would split Br 4p and Rb 4p.", "The remaining notes are on the crystal's structure and ground state.", "Without a U, the gap in r²SCAN+rVV10 of a compound with moments on an open d shell can be several times too narrow.", "r²SCAN+rVV10 can choose the wrong magnetic order, or give one to a crystal that really has none."], "values": {"filled_shells": {"Rb 4p": {"electrons_per_atom": 6.0, "centre_eV": -11.21, "lower_mark_eV": -11.3, "upper_mark_eV": -11.1}, "Nb 4d": {"electrons_per_atom": 3.9, "centre_eV": null, "lower_mark_eV": null, "upper_mark_eV": -0.2}, "Br 4p": {"electrons_per_atom": 5.4, "centre_eV": -3.43, "lower_mark_eV": -5.0, "upper_mark_eV": -2.1}}, "shares_within_0.3_eV_of_the_valence_band_top_percent": {"Nb 4d": 68, "Br 4p": 28, "the rest": 4}, "shares_within_0.3_eV_of_the_conduction_band_bottom_percent": {"Nb 4d": 79, "Br 4p": 17, "the rest": 4}, "shares_of_the_highest_filled_state_percent": {"Nb 4d": 67, "Br 4p": 31, "the rest": 3}, "shares_of_the_lowest_empty_state_percent": {"Nb 4d": 82, "Br 4p": 14, "the rest": 4}}, "structure": {"cell": {"a": 7.578, "c": 17.659}, "sites": [["Rb", "2b", 0, 0, 0.25], ["Rb", "4f", "1/3", "2/3", 0.0706], ["Nb", "4f", "1/3", "2/3", 0.6741], ["Br", "6h", 0.4903, 0.9806, 0.25], ["Br", "12k", 0.17, 0.34, 0.5908]], "relaxed_in": "r²SCAN+rVV10", "starting_structure": "a measured one from the Crystallography Open Database"}, "ground_state": {"method": "r²SCAN+rVV10", "program": "our DFT code", "energy_above_hull_meV_per_atom": 0, "magnetic_order": "antiferromagnetic"}, "notes_on_the_results": {"notes": ["Part of Nb 4d lies far down, among the s bands, which pull its lower mark down to −8.2 eV, and can pull its centre too, which comes out at −3.01 eV, so neither is given as a value.", "The highest energy at which Rb 4p holds most of the states is −11.07 eV, and the next band begins 5.00 eV above that."]}, "run_times": {"this_property": ["Our DFT code, r²SCAN+rVV10 single point with density of states (56 atoms, 36 k-points, 160-point k-mesh for the density of states, spin-polarised): 13 min on 16 vCPUs (AMD EPYC)."]}}